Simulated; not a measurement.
{"formula": "CaPd3Si2", "space_group": "C2/m", "property": "orbital make-up of the electronic states", "method": {"name": "r²SCAN, with Löwdin's projections of the states", "program": "our DFT code", "known_error": "In our tests on 61 crystals, our DFT code and VASP agreed within 0.05 eV on a centre and 1 point on a share nine times in ten, but another choice of orbitals often changes a share by 10 to 60% of itself, and typically moves a centre by 0.1 eV, or by 0.3 for an early metal's d and 0.7 for a metal's p."}, "notes": ["Our DFT code projects the states on free atoms' orbitals, made orthogonal by Löwdin's method, and our own script averages over energy, so counts and shares are approximate.", "A shell's centre is the mean energy of the middle 80% of its filled states, over all its element's atoms, and its marks are the means around their 10% and 90% points. Its count includes its share of the bonds, so a formally empty shell has one too.", "Energies are from the Fermi level, and states are counted down to −12 eV, or −17 for Si 3p. A shell may have gaps between its marks, so its centre is a mean and needn't be a level. Weight in a distant band can pull a mark far out, and the centre too.", "Densities of states are of both spins, and are converged to about 5%, except beside narrow peaks and in dips. Those at the Fermi level are averaged over about 0.1 eV, so beside a steep edge they take in its tail.", "The rest of the states lies in shells that aren't named, such as most elements' outer s, or in no orbital, as between the atoms. Most metals' empty p shells aren't projected on, so their neighbours' counts and shares take in part of that weight.", "The empty d shell of Ca is projected on for the shares, and not for the counts.", "The d shell of Ca is wide enough to take in part of the neighbours' states, so its weight at the Fermi level can be too high."], "caution": "The crystal's structure or ground state is in some doubt; see the notes after the results.", "values": {"filled_shells": {"Pd 4d": {"electrons_per_atom": 9.3, "centre_eV": -3.76, "lower_mark_eV": -5.6, "upper_mark_eV": -2.1}, "Si 3p": {"electrons_per_atom": 3.0, "centre_eV": -3.45, "lower_mark_eV": -6.0, "upper_mark_eV": -0.5}}, "states_at_the_fermi_level_per_eV_per_atom": 0.4, "mean_states_per_eV_per_atom_in_ranges_from_the_fermi_level": {"−1.5 to 0 eV": 0.41, "−0.3 to 0 eV": 0.4, "0 to 0.3 eV": 0.41, "0 to 1.5 eV": 0.35}, "shares_at_the_fermi_level_percent": {"Si 3p": 42, "Pd 4d": 32, "Ca 3d": 14, "the rest": 13}, "states_at_the_fermi_level_per_eV_per_atom_of_its_element": {"Ca 3d": 0.32, "Pd 4d": 0.25, "Si 3p": 0.49}}, "structure": {"cell": {"a": 16.174, "b": 3.974, "c": 9.887, "beta": 107.96}, "sites": [["Ca", "2a", 0, 0, 0], ["Ca", "4i", 0.1568, 0, 0.6969], ["Pd", "2d", 0, 0.5, 0.5], ["Pd", "4i", 0.039, 0, 0.3273], ["Pd", "4i", 0.219, 0, 0.3944], ["Pd", "4i", 0.3223, 0, 0.0387], ["Pd", "4i", 0.3752, 0, 0.799], ["Si", "4i", 0.198, 0, 0.1299], ["Si", "4i", 0.3629, 0, 0.5528], ["Si", "4i", 0.4633, 0, 0.2241]], "relaxed_in": "r²SCAN", "starting_structure": "a calculated one from the Alexandria database"}, "ground_state": {"method": "r²SCAN", "program": "our DFT code", "energy_above_hull_meV_per_atom": 25, "magnetic_order": "none"}, "notes_on_the_results": {"notes": ["Within 1.5 eV of the Fermi level the density of states, per eV and atom and averaged over about 0.1 eV, is highest (0.49) at the lower end of that range. Within 1.5 eV of the Fermi level it is lowest (0.26) at +1.45 eV.", "The remaining notes are on the crystal's structure and ground state.", "The crystal lies 25 meV per atom above another structure of this formula, one built by analogy with a form of NaPd₃Si₂, in space group Imm2."]}, "run_times": {"this_property": ["Our DFT code, r²SCAN single point with density of states, 2 runs (18 atoms, 324 k-points, 2,023-point k-mesh for the density of states): 2.5 to 3.1 min each on 16 vCPUs (Intel Xeon).", "Of these, the runs added for the analysis of the shells (methods run: r²SCAN) used 50 vCPU-minutes.", "Of these, the runs added for the analysis of the Fermi level (methods run: r²SCAN) used 40 vCPU-minutes.", "A calculation may also rest on runs that weren't added for it."]}}